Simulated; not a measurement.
{"formula": "Y3Sc5", "space_group": "P4/mmm", "property": "a calculation that gave no result", "of": {"calculation": "magnetocrystalline anisotropy", "settings": {"functional": "r2SCAN", "self-consistent": false}}, "method": {"name": "magnetocrystalline anisotropy, for the crystal as relaxed in r²SCAN", "program": "dft"}, "notes": ["The remaining notes are on the crystal's structure and ground state.", "r²SCAN can give a metal moments that are too large, or that the real one lacks, and can choose the wrong order."], "caution": "The crystal's structure or ground state is in some doubt; see the notes after the results.", "structure": {"cell": {"a": 3.547, "c": 18.095}, "sites": [["Y", "1a", 0, 0, 0], ["Y", "2h", 0.5, 0.5, 0.1441], ["Sc", "1b", 0, 0, 0.5], ["Sc", "2g", 0, 0, 0.2741], ["Sc", "2h", 0.5, 0.5, 0.3871]], "relaxed_in": "r²SCAN", "starting_structure": "a calculated one from the Alexandria database"}, "ground_state": {"method": "r²SCAN", "program": "dft", "energy_above_hull_meV_per_atom": 83, "magnetic_order": "ferrimagnetic", "kind_of_order_is_decided_in_this_method": false}, "notes_on_the_results": {"notes": ["The anisotropy is not settled, since the spins' response to spin–orbit coupling could not be solved.", "The remaining notes are on the crystal's structure and ground state.", "Another structure of this formula, one from Alexandria in space group Pmm2, lies 40 meV per atom below the crystal.", "The magnetic order is undecided, since the lowest states are too close to rank with confidence."]}, "run_times": {"this_calculation": ["r²SCAN single point with force-theorem magnetic anisotropy, stopped by an error (8 atoms, 162 k-points, spin-polarised): 57 s on 16 vCPUs (Intel Xeon)."]}}